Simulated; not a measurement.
{"formula": "Sr2ScBi2", "space_group": "Ibam", "property": "magnetic ground state among collinear orders", "method": {"name": "r²SCAN+rVV10", "program": "dft", "known_error": "On insulators without a U in our tests, it told rightly whether a magnet has a net moment or is an antiferromagnet in 124 of 135, missed measured ordered moments by 0.4 μB on average, and gave an order to 9 of 22 that really have none. Its competing phases and elements may have used any of our builds. Put on one zero, their energies agreed within 0.13 meV per atom in nine of ten, but about one magnetic run in fifty ended in another state."}, "notes": ["The moments are spins alone, and a site's is that within a sphere whose radius is about 0.4 of its atom's shortest bond.", "The values with spin–orbit coupling rest on a further run, with no atom moved and the spins started along c. All the others leave it out.", "Without spin–orbit coupling, the gap in r²SCAN+rVV10 of a compound of Pb, Bi or Po can be far wider than the real one, as it is in PbTe and Bi₂Te₃."], "caution": "Some of these results are doubtful; see the notes after them.", "structure": {"cell": {"a": 7.643, "b": 13.95, "c": 6.801}, "sites": [["Sr", "8j", 0.1767, 0.3546, 0], ["Sc", "4a", 0, 0, 0.25], ["Bi", "8j", 0.2351, 0.1151, 0]], "relaxed_in": "r²SCAN+rVV10", "starting_structure": "a calculated one from the Alexandria database"}, "values": {"magnetic_order": "antiferromagnetic", "kind_of_order_is_decided_in_this_method": true, "net_moment_μB_per_formula_unit": 0.0, "site_moments_μB": {"Sr": [0.03, -0.03], "Sc": [0.59, -0.59]}, "with_spin_orbit": {"sizes_of_spin_moments_μB": {"Sc": 0.59}}, "without_it_on_the_same_k_points": {"sizes_of_spin_moments_μB": {"Sc": 0.59}}, "list_of_orders": [{"order": "the ground state's order (spins opposed in none of the Sc–Sc pairs at 3.40 Å, none at 7.64 Å and all at 7.96 Å)", "energy_meV_per_magnetic_atom": -4.2}, {"order": "spins opposed in none of the Sc–Sc pairs at 3.40 Å, all at 7.64 Å and half at 7.96 Å", "energy_meV_per_magnetic_atom": -3.1}, {"order": "parallel spins", "energy_meV_per_magnetic_atom": 0}, {"order": "spins opposed in half of the Sc–Sc pairs at 3.40 Å, all at 7.64 Å and half at 7.96 Å (0.3 μB on Sc)", "energy_meV_per_magnetic_atom": 106}]}, "ground_state": {"method": "r²SCAN+rVV10", "program": "dft", "energy_above_hull_meV_per_atom": 62}, "notes_on_the_results": {"notes": ["By their coarse meshes of k-points, the list's energies can be several meV off.", "Spins are parallel out to 7.64 Å, and opposed in all of the Sc–Sc pairs at 7.95 Å and in none at 8.37 Å. The spins form alternating (010) layers, 7.0 Å apart.", "This is the lowest state found from nine collinear starts. The list's distances and energies, per Sc, are from rougher runs with fewer k-points, on the structure relaxed from parallel spins. With the two compared states relaxed and with the full k-points, this state lies 4.3 meV per Sc below parallel spins. The list leaves out further states, from +112 up."]}}